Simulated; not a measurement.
{"formula": "La2RhPt3P4", "space_group": "P-4m2", "property": "orbital make-up of the electronic states", "method": {"name": "r²SCAN, with Löwdin's projections of the states", "program": "our DFT code", "known_error": "In our tests on 61 crystals, our DFT code and VASP agreed within 0.05 eV on a centre and 1 point on a share nine times in ten, but another choice of orbitals often changes a share by 10 to 60% of itself, and typically moves a centre by 0.1 eV, or by 0.3 for an early metal's d and 0.7 for a metal's p."}, "notes": ["Our DFT code projects the states on free atoms' orbitals, made orthogonal by Löwdin's method, and our own script averages over energy, so counts and shares are approximate.", "A shell's centre is the mean energy of the middle 80% of its filled states, over all its element's atoms, and its marks are the means around their 10% and 90% points. Its count includes its share of the bonds, so a formally empty shell has one too.", "Energies are from the Fermi level, and states are counted down to −12 eV, or −17 for La 5d and P 3p. A shell may have gaps between its marks, so its centre is a mean and needn't be a level. Weight in a distant band can pull a mark far out, and the centre too.", "Densities of states are of both spins, and are converged to about 5%, except beside narrow peaks and in dips. Those at the Fermi level are averaged over about 0.1 eV, so beside a steep edge they take in its tail.", "The rest of the states lies in shells that aren't named, such as most elements' outer s, or in no orbital, as between the atoms. Most metals' empty p shells aren't projected on, so their neighbours' counts and shares take in part of that weight.", "The d shell of La is wide enough to take in part of the neighbours' states, so its weight in the filled states and at the Fermi level can be too high.", "The f shell of La is empty in the free atom, so its count is mixed in from other states, and its weight in the filled states and at the Fermi level depends much on the projection.", "These states are calculated without spin–orbit coupling, which would split Pt 5d."], "caution": "The crystal's structure or ground state is in some doubt; see the notes after the results.", "values": {"filled_shells": {"La 5d": {"electrons_per_atom": 2.2, "centre_eV": -3.32, "lower_mark_eV": null, "upper_mark_eV": -0.5}, "La 4f": {"electrons_per_atom": 0.2, "centre_eV": -2.27, "lower_mark_eV": -6.0, "upper_mark_eV": -0.3}, "Rh 4d": {"electrons_per_atom": 8.3, "centre_eV": -2.66, "lower_mark_eV": -5.2, "upper_mark_eV": -0.5}, "Pt 5d": {"electrons_per_atom": 8.8, "centre_eV": -4.48, "lower_mark_eV": -6.7, "upper_mark_eV": -2.0}, "P 3p": {"electrons_per_atom": 3.5, "centre_eV": -4.72, "lower_mark_eV": -7.3, "upper_mark_eV": -1.1}}, "states_at_the_fermi_level_per_eV_per_atom": 0.34, "mean_states_per_eV_per_atom_in_ranges_from_the_fermi_level": {"−1.5 to 0 eV": 0.47, "−0.3 to 0 eV": 0.64, "0 to 0.3 eV": 0.31, "0 to 1.5 eV": 0.35}, "shares_at_the_fermi_level_percent": {"P 3p": 26, "Rh 4d": 26, "Pt 5d": 21, "La 5d": 14, "La 4f": 3, "the rest": 10}, "states_at_the_fermi_level_per_eV_per_atom_of_its_element": {"La 5d": 0.24, "La 4f": 0.054, "Rh 4d": 0.88, "Pt 5d": 0.24, "P 3p": 0.22}}, "structure": {"cell": {"a": 4.309, "c": 9.577}, "sites": [["La", "2g", 0, 0.5, 0.2523], ["Rh", "1a", 0, 0, 0], ["Pt", "1b", 0.5, 0.5, 0], ["Pt", "2g", 0, 0.5, 0.6137], ["P", "1c", 0.5, 0.5, 0.5], ["P", "1d", 0, 0, 0.5], ["P", "2g", 0, 0.5, 0.8695]], "relaxed_in": "r²SCAN", "starting_structure": "a calculated one from the Alexandria database"}, "ground_state": {"method": "r²SCAN", "program": "our DFT code", "energy_above_hull_meV_per_atom": 101, "magnetic_order": "antiferromagnetic", "kind_of_order_is_decided_in_this_method": false}, "notes_on_the_results": {"notes": ["Part of La 5d lies far down, among the s bands, which pull its lower mark down to −9.6 eV, so that isn't given as a value.", "Within 1.5 eV of the Fermi level the density of states, per eV and atom and averaged over about 0.1 eV, is highest (0.78) at −0.25 eV. It stays above half of that from −0.68 to −0.03 eV. Within 1.5 eV of the Fermi level it is lowest (0.29) at +0.10 eV.", "The remaining notes are on the crystal's structure and ground state.", "The magnetic order is undecided, since the lowest states are too close to rank with confidence. Only some starts reach its moments, and DFT often gives such a metal moments that the real one lacks, so this one's may not be real.", "The moments vanish in a run with spin–orbit coupling, so the magnetic order that is given may exist only without it."]}, "run_times": {"this_property": ["Our DFT code, r²SCAN single point with density of states (20 atoms, 128 k-points, 840-point k-mesh for the density of states, spin-polarised): 3.2 min on 16 vCPUs (Intel Xeon)."]}}